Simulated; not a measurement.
{"formula": "C12H7CuF5N", "space_group": "P-1", "property": "spin–orbit splittings at the band edges", "method": {"name": "r²SCAN with spin–orbit coupling", "program": "dft", "known_error": "In our tests on 11 semiconductors with no atom heavier than tellurium, r²SCAN's split-off energies were typically 5% under the measured ones (in Carrier and Wei, arXiv:cond-mat/0403409), while its gaps are usually too narrow, and its spin splittings have had only one test against measurement (Sakano et al., arXiv:1205.3005)."}, "notes": ["The bands, and so the gap, were made self-consistent with spin–orbit coupling, with no atom moved.", "The crystal has an inversion, which with time reversal keeps every level twofold, so no band's spins are split.", "Coordinates of k are in the reciprocal axes of the conventional cell.", "The remaining notes are on the crystal's structure and ground state.", "r²SCAN+rVV10 puts Cu's and Ag's filled d levels too high, so such a compound's gap is typically 0.6 to 1.1 eV too narrow, and can close."], "structure": {"cell": {"a": 5.876, "b": 6.99, "c": 13.216, "alpha": 91.57, "beta": 91.72, "gamma": 94.38}, "sites": [["N", "2i", 0.0771, 0.2134, 0.3624], ["H", "2i", 0.1471, 0.9321, 0.8659], ["H", "2i", 0.123, 0.1967, 0.0001], ["H", "2i", 0.2385, 0.9148, 0.6846], ["H", "2i", 0.408, 0.2779, 0.0354], ["H", "2i", 0.4026, 0.3387, 0.3942], ["H", "2i", 0.3201, 0.0308, 0.0358], ["H", "2i", 0.5229, 0.3233, 0.2165], ["Cu", "2i", 0.0102, 0.7639, 0.5031], ["C", "2i", 0.0188, 0.8729, 0.8108], ["C", "2i", 0.0271, 0.3876, 0.8029], ["C", "2i", 0.0665, 0.3635, 0.7007], ["C", "2i", 0.0725, 0.8619, 0.7099], ["C", "2i", 0.0893, 0.7276, 0.3689], ["C", "2i", 0.182, 0.6809, 0.1613], ["C", "2i", 0.1989, 0.1914, 0.1595], ["C", "2i", 0.2662, 0.1749, 0.0517], ["C", "2i", 0.2867, 0.278, 0.3344], ["C", "2i", 0.2956, 0.7931, 0.3292], ["C", "2i", 0.3447, 0.7723, 0.2277], ["C", "2i", 0.3527, 0.2682, 0.235], ["F", "2i", 0.1842, 0.477, 0.8672], ["F", "2i", 0.2274, 0.6568, 0.0632], ["F", "2i", 0.272, 0.4369, 0.6695], ["F", "2i", 0.4603, 0.8851, 0.3902], ["F", "2i", 0.4547, 0.1594, 0.8084]], "relaxed_in": "r²SCAN+rVV10", "starting_structure": "a measured one from the Crystallography Open Database"}, "values": {"r²SCAN_gap_without_the_coupling_eV": 2.17, "r²SCAN_gap_with_the_coupling_eV": 2.16, "valence_top_at": "zone-boundary point k = (0.5, 0, 0)", "conduction_bottom_at": "zone-boundary point k = (0.5, 0, −0.5)", "valence_spin_splitting_meV": 0, "valence_spin_splitting_coefficient_α_eV_Å": 0, "conduction_spin_splitting_meV": 0, "conduction_spin_splitting_coefficient_α_eV_Å": 0}, "ground_state": {"method": "r²SCAN+rVV10", "program": "dft", "energy_above_hull_meV_per_atom": 388, "magnetic_order": "none"}, "notes_on_the_results": {"notes": ["Without the coupling, neither edge is a threefold level that lies clear of the other bands, so no split-off energy is given.", "The remaining notes are on the crystal's structure and ground state.", "Its volume ends 7% smaller than in the measured structure from which it began. The calculation leaves out thermal and zero-point expansion."]}, "run_times": {"this_property": ["r²SCAN single point, 2 runs (52 atoms): 7 s (24 k-points) and 17 s (80 k-points) on 16 vCPUs (AMD EPYC).", "r²SCAN single point with band energies, 2 runs (52 atoms, 24 k-points): 20 s (bands at 45 k-points) and 25 s (bands at 82 k-points) on 16 vCPUs (AMD EPYC).", "r²SCAN+SOC single point with band energies (52 atoms, 24 k-points, with a search for the band edges over many further k-points): 31 s on 16 vCPUs (AMD EPYC).", "Together these used 27 vCPU-minutes."]}}